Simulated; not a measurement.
{"formula": "CaAs2O6", "space_group": "P-31m", "property": "point defect", "of": {"defect": "V on Ca's site"}, "method": {"name": "r²SCAN supercell at one k-point, searched from several starting structures in PBEsol, corrected for its size, and set against HSE06's band edges", "program": "VASP 6.6.1, with our DFT code for the band edges and the permittivity, and pydefect 0.10.1 for the correction", "known_error": "Twenty-nine levels of Ti to Cu, nearly all in tetrahedral semiconductors, were 0.2 eV from measured ones on average, but both in gaps of over 3.5 eV were 0.8 too high; formation energies were 0.5 eV off for Schottky and Frenkel pairs, nearly all in halides, and a like calculation of neutral oxygen vacancies was 0.8 eV off."}, "notes": ["Charges from +3 to −3 were calculated, in a supercell of 72 atoms whose images lie 9.7 Å apart. There, at one mean-value k-point, away from Γ, VASP relaxed 37 defect structures with PBEsol, and then, with r²SCAN, the best at each charge that the defect held. A relaxation stops, often at its first step in the second functional, once it is predicted to gain under 4 meV more in the first or 8 meV in the second, and that gain is counted. One that runs out of steps may have up to 50 meV left. The size correction (after Kumagai and Oba) uses a static permittivity of 7.0 to 11.1 by axis.", "Where V has a partly filled d or f shell, its levels are less sure, since r²SCAN misplaces such a shell.", "Places off the site weren't searched at a charge of +3, and so small an ion may lie lower at one. Only the nearest neighbours are listed, so longer bonds may be left out. HSE06 often makes so wide a gap too narrow, by a few tenths of an eV or, in the widest, by over 2 eV, so levels may lie further from one edge or both than is given, and one just inside the true gap may be missed. The edges' error also passes into the formation energies of charged states, and of those with a shallow or localised carrier.", "The remaining notes are on the crystal's structure and ground state.", "The gap in r²SCAN is typically 20 to 30% too narrow, by our tests."], "caution": "Some of these results are doubtful; see the notes after them.", "values": {"host_band_gap_eV": 5.71, "stable_charges": [3, 2, 1, 0], "further_charges_may_be_stable": true, "transition_levels": [{"charges": "+3/+2", "above_valence_band_eV": 1.67, "below_conduction_band_eV": 4.04}, {"charges": "+2/+1", "above_valence_band_eV": 2.07, "below_conduction_band_eV": 3.64}, {"charges": "+1/0", "above_valence_band_eV": 3.12, "below_conduction_band_eV": 2.59}], "formation_energy_with_fermi_level_at_valence_band_top_eV": {"+3": -5.07, "+2": -3.4, "+1": -1.34, "0": 1.78}, "formation_energy_with_fermi_level_in_mid_gap_eV": 1.52, "growth_for_these_energies": {"favours_the_defect": "most", "chemical_potentials_from_elements_at_0_K_eV": {"V": -5.6, "Ca": -7.45}, "in_equilibrium_with": ["solid As₂O₃ from the Materials Project", "solid V₂O₅ from the Materials Project", "solid VO(AsO₄) from the Materials Project"]}, "unpaired_electrons": {"+3": 0, "+2": 1, "+1": 2, "0": 3}, "capture_of_a_carrier": {"charge_before": 0, "captures": "hole", "zero_phonon_line_eV": 3.12, "relaxation_energy_eV": 0.82, "mean_phonon_energy_meV": 71, "huang_rhys_factor": 11.6, "classical_barrier_to_nonradiative_capture_eV": 1.61, "emission_peak_if_radiative_eV": 2.3, "emission_width_at_300_K_eV": 0.61}}, "structure": {"cell": {"a": 4.841, "c": 5.098}, "sites": [["Ca", "1a", 0, 0, 0], ["As", "2d", "1/3", "2/3", 0.5], ["O", "6k", 0.3769, 0, 0.2981]], "relaxed_in": "r²SCAN", "starting_structure": "a calculated one from the Materials Project"}, "ground_state": {"method": "r²SCAN", "program": "our DFT code", "energy_above_hull_meV_per_atom": 0, "magnetic_order": "none"}, "notes_on_the_results": {"notes": ["Aligned by the mean electrostatic potential, HSE06's valence-band top lies 0.85 eV below r²SCAN's, and its conduction-band bottom 0.41 eV above r²SCAN's, whose gap is 4.45 eV with the supercell's settings. Unless it is said below, a deep level stays put while those edges move, so its depth changes by that edge's shift.", "At a charge of +3, it has 6 O at 1.64 to 2.48 Å, where Ca had 6 O at 2.37 Å, and lies 0.3 Å off the site, and one O atom has moved 0.7 Å towards the defect's site. At a charge of +2, with one unpaired electron and 84% of the atoms' spin on one V, it has 6 O at 1.66 to 2.39 Å, where Ca had 6 O at 2.37 Å, and one O atom has moved 0.7 Å towards the defect's site. At a charge of +1, with two unpaired electrons and 93% of the atoms' spin on one V, it has 6 O at 2.18 to 2.24 Å, where Ca had 6 O at 2.37 Å. At a charge of 0, with three unpaired electrons and 96% of the atoms' spin on one V, it has 6 O at 2.29 Å, where Ca had 6 O at 2.37 Å. At a charge of −3, with two unpaired electrons and 63% of the atoms' spin on one V, it has 6 O at 1.61 to 2.52 Å, where Ca had 6 O at 2.37 Å, and one O atom has moved 1.0 Å towards the defect's site.", "At a charge of 0 the defect can capture a hole from the valence-band top, which frees 3.12 eV. The atoms then move, by 1.6 amu^½ Å in mass-weighted distance, and give 0.82 eV to phonons, so the emission peaks at 2.30 eV. Of that relaxation, 0.40 eV is the correction for the cell's size, mostly for the ions' polarisation beyond it. The motion and its forces are only those within the cell. By the forces that set off that motion, the phonons' mean energy is 71 meV, and so the Huang–Rhys factor is 12. That makes the band 0.57 eV wide at half its height in the cold, and 0.61 eV at 300 K. The two states' parabolas cross 1.6 eV up, which is the classical barrier to capture without light. Any error in HSE06's gap passes into these energies. Stiff modes rule the phonons' mean energy, so the Huang–Rhys factor is a lower bound. This isn't the light of a transition within V's own d or f shells, which wasn't calculated. The hole is taken from its band's edge, though by this method it first traps itself in this crystal, by 0.88 eV, which would lower the zero-phonon line by as much. In our tests in GaN, this method's emission peaks were 0.15 to 0.9 eV too low.", "At a charge of −3, but for the move of the conduction-band bottom to HSE06's, electrons are bound hardly more deeply than in the perfect crystal, if at all, and may lie on the host. So that charge isn't counted. Whether a charge more negative than 0 is stable isn't known, since that turns on an energy that this method can't give.", "These numbers aren't settled, and are only for information. With the Fermi level at the valence-band top, the formation energy came out at 9.07 eV at a charge of −1, 13.12 eV at −2 and 18.74 eV at −3. Counted from the valence-band top, the runs put the level (0/−3) at 5.65 eV.", "O₂ is taken as no richer than at 1000 K and 1 bar, and all else is at 0 K. With the Fermi level less than 1.70 eV above the valence-band top its energy is below zero, so it would form until it had pushed the Fermi level back."]}, "run_times": {"this_property": ["Our DFT code, r²SCAN single point (9 atoms, 5×5×5 k-mesh): 6 s on 4 vCPUs (AMD EPYC).", "Our DFT code, HSE06 single point with band energies (9 atoms, 4×4×4 k-mesh, bands at 4 k-points): 21 s on 16 vCPUs (AMD EPYC).", "Our DFT code, r²SCAN single point with band energies (9 atoms, 6×6×6 k-mesh, bands at 4 k-points): 7 s on 4 vCPUs (AMD EPYC).", "Our DFT code, r²SCAN DFPT Γ-point phonons, permittivity and Born charges with their ground state (9 atoms, 5×5×5 k-mesh, further k-points of its own for the field's response): 11 s on 16 vCPUs (AMD EPYC).", "pydefect, finite-size charge corrections, 40 runs: 2 to 3 s each on 4 vCPUs, summing to 85 s.", "Its runs, timed or not, include those on the perfect crystal, and any on an element, but not those behind its hull of competing phases."]}}